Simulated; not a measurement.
{"formula": "HgGa2Br8", "space_group": "C2/c", "property": "relaxed structure and formation energy", "method": {"name": "r²SCAN+rVV10", "program": "dft", "known_error": "On crystals of molecules or chains in our tests, it missed measured formation enthalpies by 0.07 eV per atom and volumes by 3% on average. Its competing phases and elements may have used any of our builds. Put on one zero, their energies agreed within 0.13 meV per atom in nine of ten, but about one magnetic run in fifty ended in another state."}, "notes": ["The values with spin–orbit coupling rest on a further run, with no atom moved. All the others leave it out.", "The hull is built from a list of measured and predicted phases of these elements, in the same method. Most of those were relaxed by a learned potential and then loosely by DFT, which in a few left the potential's cell as it was.", "A label such as Br1 counts that element's sites, in the structure's order.", "The formation energy is relative to solid Hg, α-Ga and solid Br₂.", "Our list of phases has no other structure of this formula, so none was compared.", "The gap of a halide in r²SCAN+rVV10 is typically 25 to 35% too narrow, by our tests."], "caution": "Some of these results are doubtful; see the notes after them.", "values": {"formation_energy_eV_per_atom": -0.817, "energy_above_hull_meV_per_atom": 0, "cohesive_energy_eV_per_atom": 2.51, "band_gap_eV": 2.39, "gap_is_direct": true, "least_direct_gap_eV": 2.39, "density_g_per_cm3": 4.74, "volume_Å3_per_atom": 31.21, "magnetic_order": "none", "formation_energy_with_spin_orbit_eV_per_atom": -0.812, "band_gap_with_spin_orbit_eV": 2.33, "least_direct_gap_with_spin_orbit_eV": 2.36, "dimensions_of_bonding": 1, "is_polar": false, "nearest_neighbours_Å": {"Ga–Br": 2.29, "Hg–Br": 2.74}, "neighbours": {"Hg": "6 Br (2 at 2.74, 2 at 2.84 and 2 at 2.92 Å) [HgBr₆ octahedron, angles 82 to 98°]", "Ga": "4 Br at 2.29 to 2.39 Å [GaBr₄ tetrahedron, angles 103 to 114°]", "Br1": "1 Ga at 2.35 Å and 1 Hg at 2.92 Å (Ga–Br–Hg 85°)", "Br2": "1 Ga at 2.37 Å and 1 Hg at 2.84 Å (Ga–Br–Hg 118°)", "Br3": "1 Ga at 2.39 Å and 1 Hg at 2.74 Å (Ga–Br–Hg 88°)", "Br4": "1 Ga at 2.29 Å"}, "shortest_distances_of_other_pairs_Å": {"Hg–Ga": 3.58}, "lowest_mixture_of_other_formulas": [{"formula": "GaBr3", "space_group": "P2_1/c", "share_of_atoms": 0.727, "formation_energy_eV_per_atom": -0.912, "structure_is_from": "the Materials Project"}, {"formula": "HgBr2", "space_group": "Cmc2_1", "share_of_atoms": 0.273, "formation_energy_eV_per_atom": -0.542, "structure_is_from": "the Materials Project"}], "energy_above_that_mixture_meV_per_atom": -6}, "structure": {"cell": {"a": 18.341, "b": 8.1, "c": 12.582, "beta": 132.72}, "sites": [["Hg", "4e", 0, -0.0192, 0.25], ["Ga", "8f", 0.0886, 0.2656, 0.5334], ["Br", "8f", 0.076, 0.243, 0.1888], ["Br", "8f", 0.0971, 0.2726, 0.7296], ["Br", "8f", 0.1625, 0.0174, 0.5401], ["Br", "8f", 0.1707, 0.4915, 0.5501]], "relaxed_in": "r²SCAN+rVV10", "before_relaxation": {"source": "a calculated one from the Alexandria database", "space_group": "C2/c", "cell": {"a": 19.202, "b": 9.274, "c": 12.687, "beta": 129.99}, "sites": [["Hg", "4e", 0, 0.0059, 0.25], ["Ga", "8f", 0.0862, 0.2496, 0.539], ["Br", "8f", 0.0664, 0.2328, 0.1693], ["Br", "8f", 0.0953, 0.2294, 0.7355], ["Br", "8f", 0.1531, 0.0354, 0.5244], ["Br", "8f", 0.1623, 0.455, 0.5617]]}}, "notes_on_the_results": {"notes": ["DFT reaches this structure both by itself and after a learned potential has taken the relaxation's first steps. No distortion of lower symmetry was looked for, except any that an order of spins or orbitals brings, so the crystal may be unstable against one.", "The crystal's relaxation moved far from the starting structure.", "Through its 6 Br, Hg shares edges with 2 Ga, and corners with 2 Ga. Through its 4 Br, Ga shares an edge with 1 Hg, and a corner with 1 Hg.", "The strongest bonds, judged by their lengths, form chains, and the shortest contact between those is Br–Br at 3.79 Å.", "No moments survive from a start with parallel spins.", "The band gap is direct, at Γ."]}, "run_times": {"relaxation_and_ground_state": ["The learned potential PET-MAD, first guess at the structure, which DFT may not use (22 atoms): 16 s on 4 vCPUs (AMD EPYC).", "r²SCAN+rVV10 single point, 2 runs (22 atoms, spin-polarised): 17 s (16 k-points) and 18 s (18 k-points) on 16 vCPUs (Intel Xeon).", "r²SCAN+rVV10 single point (22 atoms, 16 k-points): 19 s on 4 vCPUs (Intel Xeon).", "r²SCAN+rVV10 relaxation, 4 runs (22 atoms): from 9 s (12 k-points, 7 steps) to 30 s (18 k-points, 10 steps) on 16 vCPUs, summing to 71 s.", "r²SCAN+rVV10 single point with band energies, 2 runs (22 atoms, 18 k-points): 20 s (bands at 36 k-points) and 38 s (bands at 58 k-points) on 16 vCPUs (Intel Xeon).", "r²SCAN+rVV10+SOC single point with band energies (22 atoms, 16 k-points, bands at 12 k-points): 14 s on 16 vCPUs (AMD EPYC).", "Together these used 50 vCPU-minutes."]}}